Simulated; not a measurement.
{"formula": "Sr3InAlSi2", "space_group": "Imm2", "property": "plasma frequency and Fermi velocity", "method": {"name": "r²SCAN", "program": "The DFT code and BoltzTraP2 26.3.1", "known_error": "In our tests on 28 metals, its plasma frequencies missed the measured ones by 13% in the median and were mostly too high, most of all in the magnets Fe and FeSn, at 1.7 and 2.6 times the measured."}, "notes": ["BoltzTraP2 interpolated the bands from 477 irreducible k-points. The sums over the Fermi surface are at 300 K, without spin–orbit coupling. The plasma frequency is Drude's, unscreened. All electrons are taken to have one mean free path λ, which isn't calculated. Correlations that make electrons heavier are left out."], "structure": {"cell": {"a": 4.27, "b": 4.867, "c": 19.546}, "sites": [["Sr", "2a", 0, 0, 0], ["Sr", "2a", 0, 0, 0.3715], ["Sr", "2b", 0, 0.5, 0.6829], ["In", "2b", 0, 0.5, 0.2511], ["Al", "2b", 0, 0.5, 0.1149], ["Si", "2a", 0, 0, 0.546], ["Si", "2a", 0, 0, 0.8311]], "relaxed_in": "r²SCAN", "starting_structure": "a calculated one from the Open Quantum Materials Database"}, "values": {"plasma_frequency_eV": 2.37, "rms_fermi_velocity_1e5_m_per_s": 4.88, "resistivity_times_mean_free_path_1e-16_ohm_m2": 43.9, "lowest_plasma_frequency_eV": 0.83, "highest_plasma_frequency_eV": 3.03, "resistivity_times_mean_free_path_along_best_axis_1e-16_ohm_m2": 24.9, "resistivity_times_mean_free_path_along_worst_axis_1e-16_ohm_m2": 384}, "ground_state": {"method": "r²SCAN", "program": "dft", "energy_above_hull_meV_per_atom": 34, "magnetic_order": "none"}, "notes_on_the_results": {"notes": ["The plasma frequency is 3.03 eV along a, 2.63 along b and 0.83 along c, with a root mean square of 2.37. On their own k-mesh, these sums have 0.26 states per eV and atom at the Fermi level.", "The resistivity times λ is 24.9 × 10⁻¹⁶ Ω m² along a, 39.1 along b and 384 along c, with a harmonic mean of 43.9."]}, "run_times": {"this_property": ["r²SCAN single point with band energies (7 atoms, 243 k-points, bands at 73 k-points): 16 s on 4 vCPUs (AMD EPYC).", "r²SCAN single point with band energies, 4 runs (7 atoms, 243 k-points): from 10 s (bands at 192 k-points) to 17 s (bands at 477 k-points) on 16 vCPUs (AMD EPYC), summing to 48 s.", "BoltzTraP2, band interpolation and Boltzmann transport, 3 runs (7 atoms, 3 bands): from 2 s (73 irreducible k-points) to 3 s (477 irreducible k-points) on 4 vCPUs (AMD EPYC), summing to 8 s.", "Together these used 14 vCPU-minutes."]}}